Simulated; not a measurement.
{"formula": "C12H8F6O3", "space_group": "P-1", "property": "effective masses", "method": {"name": "r²SCAN+rVV10 without spin–orbit coupling or phonons, as the bare bands' conductivity masses, averaged over each edge's carriers at 300 K", "program": "The DFT code and BoltzTraP2 26.3.1"}, "notes": ["A carrier's mass is the harmonic mean over directions.", "The distance to the next band is the least at one k-point, among the states within 0.1 eV of the edge.", "Values are capped at 50 mₑ. A heavier mass is only rough, and the interpolation's noise can make it far too light.", "Coordinates of k are in the reciprocal axes of the conventional cell.", "The remaining notes are on the crystal's structure and ground state.", "In a crystal of molecules, the gap in r²SCAN+rVV10 was typically 35 to 45% narrower than by G₀W₀ in our tests."], "values": {"electron_mass_mₑ": 5.2, "electron_masses_by_direction_mₑ": {"along a": 1.8, "at 8° from the normal to the ac plane": 38, "at 6° from the normal to the ab plane": "over 50"}, "electron_density_of_states_mass_mₑ": 7.5, "effective_density_of_conduction_states_at_300_K_per_cm3": 5.1e+20, "conduction_bottom_at": "zone-boundary point k = (0.5, 0.5, 0)", "distance_to_the_next_conduction_band_eV": 0.0, "hole_mass_mₑ": 10, "hole_masses_by_direction_mₑ": {"along a": 3.5, "at 13° from b": "over 50", "normal to the ab plane": "over 50"}, "hole_density_of_states_mass_mₑ": 11, "effective_density_of_valence_states_at_300_K_per_cm3": 9.4e+20, "valence_top_at": "zone-boundary point k = (0.5, 0.5, 0)", "distance_to_the_next_valence_band_eV": 0.0}, "structure": {"cell": {"a": 4.736, "b": 9.384, "c": 13.342, "alpha": 75.05, "beta": 83.05, "gamma": 77.61}, "sites": [["C", "2i", 0.0115, 0.4985, 0.3283], ["C", "2i", 0.0199, 0.4454, 0.2387], ["C", "2i", 0.0566, 0.918, 0.7808], ["C", "2i", 0.1506, 0.6107, 0.3343], ["C", "2i", 0.1579, 0.6681, 0.7334], ["C", "2i", 0.1808, 0.5078, 0.1494], ["C", "2i", 0.2266, 0.7559, 0.8035], ["C", "2i", 0.2534, 0.6735, 0.6323], ["C", "2i", 0.3094, 0.6721, 0.2453], ["C", "2i", 0.324, 0.6203, 0.1546], ["C", "2i", 0.3906, 0.1978, 0.9349], ["C", "2i", 0.4286, 0.7704, 0.5546], ["H", "2i", 0.1375, 0.6482, 0.405], ["H", "2i", 0.1922, 0.4727, 0.0776], ["H", "2i", 0.2311, 0.2313, 0.8766], ["H", "2i", 0.2902, 0.695, 0.9532], ["H", "2i", 0.2812, 0.169, 1.0117], ["H", "2i", 0.422, 0.76, 0.2474], ["H", "2i", 0.4551, 0.765, 0.7903], ["H", "2i", 0.4457, 0.8971, 0.08], ["O", "2i", 0.1542, 0.5753, 0.5926], ["O", "2i", 0.1541, 0.6859, 0.9068], ["O", "2i", 0.4772, 0.679, 0.0649], ["F", "2i", 0.1201, 0.9967, 0.685], ["F", "2i", 0.117, 0.9899, 0.8489], ["F", "2i", 0.2331, 0.0754, 0.2084], ["F", "2i", 0.2601, 0.8873, 0.4943], ["F", "2i", 0.4038, 0.3067, 0.5101], ["F", "2i", 0.3984, 0.1743, 0.3988]], "relaxed_in": "r²SCAN+rVV10", "starting_structure": "a measured one from the Crystallography Open Database"}, "ground_state": {"method": "r²SCAN+rVV10", "program": "dft", "energy_above_hull_meV_per_atom": 282, "magnetic_order": "none"}, "notes_on_the_results": {"notes": ["Electrons, whose edge lies at the zone-boundary point k = (0.5, 0.5, 0): 1.84 mₑ along a, 37.7 at 8° from the normal to the ac plane and 180 at 6° from the normal to the ab plane, with a harmonic mean of 5.20. Their density-of-states mass, with all bands and valleys, is 7.46 mₑ. At the edge's own wavevector, the next band lies 0.06 eV higher. Among the states within 0.1 eV of the edge, that vertical distance falls to zero.", "Holes, whose edge lies at the zone-boundary point k = (0.5, 0.5, 0): 3.45 mₑ along a, 180 at 13° from b and 430 normal to the ab plane, with a harmonic mean of 10.1. Their density-of-states mass, with all bands and valleys, is 11.2 mₑ. At the edge's own wavevector, the next band lies 0.03 eV lower. Among the states within 0.1 eV of the edge, that vertical distance falls to zero.", "The remaining notes are on the crystal's structure and ground state.", "Its volume ends 6% smaller than in the measured structure from which it began. The calculation leaves out thermal and zero-point expansion."], "on_the_method": {"known_error": "We have no test on crystals of molecules or on bands as narrow as its electrons' and holes', whose masses depend strongly on the functional, and whose real carriers often hop as small polarons."}}, "run_times": {"this_property": ["r²SCAN+rVV10 single point with band energies, 5 runs (58 atoms, 24 k-points): from 14 s (bands at 2 k-points) to 84 s (bands at 320 k-points) on 16 vCPUs, summing to 3.6 min.", "BoltzTraP2, band interpolation and Boltzmann transport (58 atoms, 6 bands, 205 irreducible k-points): 3 s on 4 vCPUs (AMD EPYC).", "Together these used 58 vCPU-minutes."]}}